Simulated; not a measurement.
{"formula": "Y5Zn", "space_group": "C2/m", "property": "Bader charges", "method": {"name": "r²SCAN, with Bader's analysis of the density", "program": "our DFT code", "known_error": "In our tests on over 100 crystals, our DFT code's and VASP's mean charges of an element differed by 0.01 e in the median, and by about 0.3 e at most, in perchlorates, where our DFT code's match a calculation with all the electrons."}, "notes": ["A Bader charge is not an oxidation state: in a salt it's usually smaller, and in an alloy it also counts how the atoms share the space.", "Our own script averages the atoms' charges, and gives any maximum of the density on a bond between two like atoms of a non-metal or metalloid to those atoms.", "The remaining notes are on the crystal's structure and ground state.", "r²SCAN can give a metal moments that are too large, or that the real one lacks, and can choose the wrong order."], "caution": "Some of these results are doubtful; see the notes after them.", "structure": {"cell": {"a": 12.411, "b": 3.67, "c": 8.606, "beta": 113.31}, "sites": [["Y", "2a", 0, 0, 0], ["Y", "4i", 0.3315, 0, 0.2075], ["Y", "4i", 0.3635, 0, 0.6334], ["Zn", "2c", 0, 0, 0.5]], "relaxed_in": "r²SCAN", "starting_structure": "a calculated one from the Alexandria database"}, "values": {"mean_charges_e": null}, "ground_state": {"method": "r²SCAN", "program": "our DFT code", "energy_above_hull_meV_per_atom": 53, "magnetic_order": "antiferromagnetic"}, "notes_on_the_results": {"notes": ["A run for this analysis departs from the ground state's: a moment differs by 0.30 μB. So one of the two isn't converged, or they are in different states. For that reason its figures, which follow, don't count as the crystal's values.", "Bader charges, in e, as each element's mean: Zn −2.05.", "The density has maxima away from the nuclei, whose 0.54 electrons per formula unit belong to no atom.", "Some are so faint that a small change of the density could remove them. Y has +0.52 e with them and about +0.41 without, so its charge is not settled.", "The atoms' regions have mean volumes, in Å³, of: Y 28.2 and Zn 33.9. They leave out 3% of the cell, where the density is under 0.001 electrons per bohr³ or belongs to no atom."]}, "run_times": {"this_property": ["Our DFT code, r²SCAN single point with Bader charges, 2 runs (12 atoms, 300 k-points, spin-polarised): 3.2 to 3.7 min each on 16 vCPUs (AMD EPYC)."]}}